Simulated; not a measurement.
{"formula": "La2Mg4RuAg", "space_group": "Amm2", "property": "electron–phonon coupling and superconductivity", "method": {"name": "Harmonic phonons and their coupling to the electrons by linear response in r²SCAN, without spin–orbit coupling, and then the isotropic Eliashberg equations, with an assumed μ* of 0.13, the conventional value (arXiv:cond-mat/9604124), which we take at the phonons' root mean square energy", "program": "dft", "known_error": "In our tests on 39 superconductors it gave 0.3 to 5.5 times the measured transition temperature, and typically 1.3 times, on 20 its λ was typically 1.5 times the value inferred from experiment, and a few metals that hardly superconduct, or don't, got transitions of up to 12 K."}, "notes": ["The mesh of phonons stands for a supercell 13 Å wide. The electrons' smearing of 0.4 eV, with which the phonons were calculated, can hide a weak charge-density wave. For the sums over the Fermi surface, the phonons and their coupling were interpolated onto a much denser mesh.", "Our own script gets the gap at 0 K, which is Δ and not 2Δ, from the isotropic transition by Mitrović's fit, the coherence length from that gap, and the penetration depth from λ and the plasma energy, as means over directions for a crystal without defects."], "caution": "Some of these results are doubtful; see the notes after them.", "values": {"electron_phonon_coupling_lambda": 0.48, "lambda_by_the_element_that_moves": {"La": 0.2, "Mg": 0.12, "Ru": 0.08, "Ag": 0.08}, "three_lowest_branches_share_of_lambda_percent": 32, "most_strongly_coupled_share_of_the_zone_that_gives_half_of_lambda_percent": 45, "superconducting_temperature_K": 0.62, "superconducting_temperature_at_other_mu_star_K": {"0.10": 1.1, "0.16": 0.3}, "superconducting_temperature_anisotropic_K": 0.71, "superconducting_temperature_by_mcmillans_formula_K": 0.73, "superconducting_temperature_by_allen_and_dynes_formula_K": 0.74, "superconducting_gap_meV": 0.094, "london_penetration_depth_nm": 77, "coherence_length_nm": 520, "sommerfeld_coefficient_with_phonon_enhancement_mJ_per_K2_per_mol_of_formula_units": 21, "states_of_both_spins_at_fermi_level_per_eV_per_atom": 0.75, "plasma_energy_eV": 3.1, "root_mean_square_fermi_speed_1e6_m_per_s": 0.35, "coupling_weighted_logarithmic_mean_phonon_energy_meV": 11, "coupling_weighted_root_mean_square_phonon_energy_meV": 15, "lambda_times_mean_square_phonon_energy_meV2": 110, "phonon_energy_below_which_half_of_lambda_lies_meV": 9.7, "highest_phonon_energy_meV": 34}, "structure": {"cell": {"a": 8.094, "b": 4.603, "c": 10.481}, "sites": [["La", "2a", 0, 0, 0], ["La", "2b", 0.5, 0, 0.1015], ["Mg", "4c", 0.1895, 0, 0.6965], ["Mg", "4c", 0.2926, 0, 0.3832], ["Ru", "2a", 0, 0, 0.2259], ["Ag", "2b", 0.5, 0, 0.8148]], "relaxed_in": "r²SCAN", "starting_structure": "a calculated one from the Open Quantum Materials Database"}, "ground_state": {"method": "r²SCAN", "program": "dft", "energy_above_hull_meV_per_atom": 9, "magnetic_order": "none"}, "notes_on_the_results": {"notes": ["The density of states is averaged over much less than 0.1 eV, and a mean over that range differs from it.", "The anisotropic transition temperature is from equations that let the gap vary over the Fermi surface, and follow the density of states away from the Fermi level. At a quarter of that temperature, the middle 90% of the states at the Fermi level have gaps of 0.084 to 0.135 meV, a spread of 49% of their mean. With a transition under 1 K, that spread is unsure, and isn't among the values.", "With an eighth of the points on the mesh for the Fermi surface, λ comes out 2% lower, and the transition within 0.1 K. The full mesh's density of states is within 3% of the converged one. The phonons' own mesh wasn't refined. At q = (0, 0.5, 0.5), q = (0.5, 0, 0) and q = (0.5, 0, 1) in the reciprocal axes of the cell that is given, where a distortion would double the primitive cell, the phonons are merely interpolated, so an instability there could be missed."]}, "run_times": {"this_property": ["r²SCAN single point, 2 runs (8 atoms): 14 s (75 k-points) and 47 s (480 k-points) on 4 vCPUs (Intel Xeon).", "r²SCAN relaxation (8 atoms, 240 k-points, 3 steps): 17 s on 16 vCPUs (Intel Xeon).", "r²SCAN DFPT electron–phonon coupling with its ground state, Boltzmann resistivity and Eliashberg equations (8 atoms, 324 k-points, 12-point q-mesh, 2,592-point fine k- and q-mesh): 49 min on 60 vCPUs (Intel Xeon).", "Together these used 50 vCPU-hours."]}}